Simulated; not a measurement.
{"subject": "Diffusion of one Co adatom on bare AlN(10-10)", "series": ["Adatoms on bare AlN(10-10), in which the adatom changes", "Co adatoms on bare faces of compounds and semiconductors, in which the substrate changes"], "substrate": "The cell has Al₄₈N₄₈ and one adatom, in 10.56 × 9.95 Å at 118°, and is 24.4 Å high. The slab was cut from the bulk crystal, with 4 bilayers and a bare, relaxed back. The lowest 2 are held. Its lattice constants are r²SCAN+rVV10's. The clean slab was relaxed in each semilocal method, also from one random shake, which found nothing lower by over 0.02 eV.", "method": {"r²SCAN+rVV10": "Plane-wave PAW in the DFT code, with a cutoff of 510 eV (the middle of a smooth one), 2 × 2 k-points centred on Γ, Gaussian smearing of 0.01 eV extrapolated to zero, and a dipole correction. Spin is collinear, with a free moment. Each site and saddle is converged to 0.03 eV/Å on DFT's own forces, and each saddle's DFT curvature along its path is negative or nearly zero, unless a doubt says otherwise. Forces had an SCF tolerance of 1e-6 eV an atom, which is looser than the default. Each energy had the default, and the program's search for lower electronic states.", "rev-vdW-DF2": "Converged in the same way in the same cell, with a cutoff of 510 eV. r²SCAN+rVV10's points didn't give its barriers, so it had a search of its own, from those paths.", "PBEsol": "Converged in the same way in the same cell, with a cutoff of 510 eV. r²SCAN+rVV10's points didn't give its barriers, so it had a search of its own, from those paths.", "HSE06+D3(BJ)": "Single points on r²SCAN+rVV10's structures, at 510 eV, with the search for lower electronic states. D3 has its published weights, under which its coefficients can jump along a path, so the barriers are HSE06's without it. Only each route's highest saddle was repeated.", "search": "The learned potential PET-OMat-S v1.0.0, corrected to this case's 45 r²SCAN+rVV10 points, proposed the structures. From 14 unlike places it found 4 sites and traced 8 paths between sites. Exchange with the surface's atoms isn't covered. Every energy here is DFT's, but which sites a saddle joins, and the stability of each point in other directions, rest on that corrected potential. Routes that stop at a minimum beneath the surface weren't sought.", "left_out": "The energies have no zero-point or thermal part, and no spin–orbit coupling. The cell is neutral, and the surface has no defects but those named."}, "known_errors": ["Against 87 measured barriers on flat faces, mostly of metals, r²SCAN+rVV10's median error is 26% (0.08 eV), more often too high than too low, which misses our mark of 20%. Between cases that share an adatom or a substrate and differ by over 0.1 eV, it has the right order in 169 of 186 pairs, with a mean error of 47% of the mean difference. The measurements have errors too, and those of different laboratories sometimes differ severalfold. Only 9 of them aren't on metals (Ge(001), Si(001), TiO2(110), graphene), and there the median error is 31% (0.09 eV), or 26% in PBEsol.", "Against 26 measured adsorption energies of metal atoms, nearly all on metals, r²SCAN+rVV10's median error is 26% (0.53 eV; always guessing the measured median gives 15%), and it binds too strongly in 21. That misses our mark of 10%.", "A harder search from other starts, begun on another potential, was made for 19 random cases of this sort (4 slower ones, on the less symmetric faces above all, had not ended, and may do worse). It changed 1 of 18 barriers by over 0.03 eV (+0.12 eV), and 3 more had a value in only one of the searches. Rearranged structures are only met by chance, and it met one over 0.1 eV below the usual search's lowest in 4 of those cases. In one its lowest site was 0.1 eV (3%) lower.", "Thicker or wider slabs of this sort weren't tried with an adatom."], "meanings": "An adsorption energy is from the clean slab and the free atom, and is negative where the atom binds. A barrier for hopping is the highest saddle on the lowest route that was found from the adatom's lowest site to a copy of it, less that site's energy. A structure counts as rearranged, and not as a site, if an atom of the slab has left its place, or if the adatom lies over 2 Å below where it would touch the slab from above (by covalent radii).", "doubts": ["Some of these results are doubtful; see the notes after them."], "energies_eV": {"barrier for hopping, in the easiest direction": {"r²SCAN+rVV10": 0.342, "rev-vdW-DF2": 0.464, "PBEsol": 0.669, "HSE06": 0.485}, "barrier for hopping, in any other direction": {"r²SCAN+rVV10": 1.262, "rev-vdW-DF2": 1.44, "PBEsol": 1.74, "HSE06": 1.324}, "adsorption energy": {"r²SCAN+rVV10": -2.722, "rev-vdW-DF2": -2.809, "PBEsol": -3.312, "HSE06+D3(BJ)": -2.346}}, "agreement_between_methods": ["The barrier for hopping spans 0.327 eV among these 4 methods, or 67% of their mean size.", "The adsorption energy spans 0.966 eV among these 4 methods, or 35% of their mean size.", "They agree on the sign of each energy that more than one of them gives."], "rates_per_second": {"about": "At 25, 100, 250 and 400 °C, for crossing one copy of that saddle from the site that its barrier counts from, by transition-state theory with no tunnelling or recrossing. Every method takes r²SCAN+rVV10's prefactors, which treat the adatom alone, on a held slab, as a quantum harmonic oscillator. The prefactors haven't been checked against measurements, and an error of 0.1 eV in a barrier changes a rate 49-fold at 25 °C and 5.6-fold at 400 °C.", "hopping, in the easiest direction": {"prefactor": "2.6e12, 2.6e12, 2.6e12, 2.6e12 (from vibrations of 2.2, 4.4 and 6.7 THz at the site, and 4.5 and 5.6 THz across the saddle)", "r²SCAN+rVV10": "4.4e6, 6.3e7, 1.3e9, 7.1e9", "rev-vdW-DF2": "3.8e4, 1.4e6, 8.8e7, 8.7e8", "PBEsol": "1.3e1, 2.4e3, 9.3e5, 2.5e7", "HSE06": "1.7e4, 7.4e5, 5.5e7, 6.1e8", "fastest_over_slowest": "3.4e5, 2.6e4, 1.4e3, 2.8e2"}, "hopping, in any other direction": {"prefactor": "5.6e12, 5.5e12, 5.4e12, 5.4e12 (from vibrations of 2.2, 4.4 and 6.7 THz at the site, and 3.0 and 4.1 THz across the saddle)", "r²SCAN+rVV10": "2.6e-9, 4.9e-5, 3.8e0, 1.9e3", "rev-vdW-DF2": "2.5e-12, 2.0e-7, 7.2e-2, 8.9e1", "PBEsol": "2.2e-17, 1.7e-11, 9.3e-5, 5.0e-1", "HSE06": "2.3e-10, 7.2e-6, 9.5e-1, 6.6e2", "fastest_over_slowest": "1.2e8, 2.9e6, 4.0e4, 3.8e3"}}, "routes_in_r²SCAN+rVV10": {"barrier for hopping, in the easiest direction": "The route runs along [1-210]. On the corrected potential the route has 2 moves, of 1.5 and 1.7 Å, and advances by (2.7, 1.5) Å.", "barrier for hopping, in any other direction": "The route runs across [1-210]. On the corrected potential the route has 2 moves, of 3.4 and 1.6 Å, and advances by (-2.3, 4.4) Å."}, "sites_and_saddles_in_r²SCAN+rVV10": {"lowest site": {"nearest_neighbours_A": "1 N at 1.92, 1 Al at 2.55", "height_over_the_clean_slab's_outermost_atom_A": 1.59, "most_displaced_atom_of_the_slab": "Al, by 0.26 Å", "adatom's_Bader_charge_e": -0.04, "adatom's_Hirshfeld_moment_muB": 2.67, "cell's_moment_muB": 3.0, "highest_filled_and_lowest_empty_level_at_the_sampled_k_points_from_the_vacuum_eV": {"r²SCAN+rVV10": [-4.64, -3.02], "HSE06+D3(BJ)": [-4.77, -2.46]}, "atoms_around_the_adatom_A": "Co 0.00 0.00 0.00; N 0.55 -1.02 -1.53; Al -0.96 1.80 -1.53; Al -1.15 -1.20 -2.38; Al 1.64 0.29 -2.38; N 0.72 1.93 -2.44; N -2.00 0.48 -2.44; Al 1.39 -2.60 -1.78; N -2.20 -2.46 -1.58; N 3.27 0.46 -1.58; Al -3.71 0.39 -1.78; Al 1.74 3.30 -1.78; N -1.81 3.39 -1.58"}, "saddle of the hop in the easiest direction": {"energy_over_the_lowest_site_eV": 0.342, "nearest_neighbours_A": "1 N at 2.06, 1 Al at 2.39, 1 N at 2.47, 1 Al at 2.47", "height_over_the_clean_slab's_outermost_atom_A": 1.25, "most_displaced_atom_of_the_slab": "Al, by 0.23 Å", "adatom's_Bader_charge_e": -0.01, "adatom's_Hirshfeld_moment_muB": 2.48, "cell's_moment_muB": 3.0, "highest_filled_and_lowest_empty_level_at_the_sampled_k_points_from_the_vacuum_eV": {"r²SCAN+rVV10": [-4.56, -3.42], "HSE06+D3(BJ)": [-4.58, -2.96]}, "adatom's_rough_share_of_the_motion_along_the_path": 0.87, "atoms_around_the_adatom_A": "Co 0.00 0.00 0.00; N -0.27 -1.64 -1.21; Al 0.82 -0.44 -2.20; N -0.11 1.21 -2.15; Al -1.80 1.17 -1.23; N 2.38 -0.22 -1.24; Al 0.87 2.56 -1.33; Al -1.97 -1.86 -2.00; N -2.84 -0.19 -2.06; Al 0.53 -3.24 -1.44; Al 3.25 -1.76 -1.45; N -2.67 2.73 -1.26; Al 3.50 1.04 -2.00"}, "saddle of the hop in another direction": {"energy_over_the_lowest_site_eV": 1.262, "nearest_neighbours_A": "2 Al at 2.49", "height_over_the_clean_slab's_outermost_atom_A": 1.77, "most_displaced_atom_of_the_slab": "Al, by 0.07 Å", "adatom's_Bader_charge_e": -0.14, "adatom's_Hirshfeld_moment_muB": 2.66, "cell's_moment_muB": 3.0, "highest_filled_and_lowest_empty_level_at_the_sampled_k_points_from_the_vacuum_eV": {"r²SCAN+rVV10": [-5.01, -3.87], "HSE06+D3(BJ)": [-5.04, -3.43]}, "adatom's_rough_share_of_the_motion_along_the_path": 0.96, "atoms_around_the_adatom_A": "Co 0.00 0.00 0.00; Al -1.57 -0.38 -1.90; Al 1.19 1.09 -1.90; N 0.15 -0.27 -2.63; N -2.39 1.19 -1.77; N 0.34 2.65 -1.77; Al 1.04 -1.94 -2.54; N -0.05 -3.19 -1.76; N 2.68 -1.73 -1.76; Al -1.30 2.43 -2.54; N -2.60 -1.74 -2.61; N 2.89 1.19 -2.61"}, "other site 1": {"energy_over_the_lowest_site_eV": 0.001, "nearest_neighbours_A": "2 N at 2.05, 2 Al at 2.46, 1 Al at 2.50", "height_over_the_clean_slab's_outermost_atom_A": 1.35, "most_displaced_atom_of_the_slab": "Al, by 0.20 Å", "adatom's_Bader_charge_e": 0.03, "adatom's_Hirshfeld_moment_muB": 1.58, "cell's_moment_muB": 1.0, "highest_filled_and_lowest_empty_level_at_the_sampled_k_points_from_the_vacuum_eV": {"r²SCAN+rVV10": [-4.24, -3.08]}, "atoms_around_the_adatom_A": "Co 0.00 0.00 0.00; N 1.10 1.10 -1.33; N -1.53 -0.30 -1.33; Al 1.96 -0.53 -1.40; Al -0.65 -1.92 -1.40; Al -0.50 0.94 -2.26; N 0.97 -1.82 -2.30; N -1.39 2.60 -2.23; Al 2.24 2.35 -2.09; Al -3.20 -0.56 -2.09; N -0.22 0.41 -4.04"}, "other site 2": {"energy_over_the_lowest_site_eV": 0.283, "nearest_neighbours_A": "1 N at 2.28, 1 N at 2.29, 1 Al at 2.34, 1 N at 2.40, 2 Al at 2.66", "height_over_the_clean_slab's_outermost_atom_A": 1.2, "most_displaced_atom_of_the_slab": "Al, by 0.24 Å", "adatom's_Bader_charge_e": -0.01, "adatom's_Hirshfeld_moment_muB": 2.4, "cell's_moment_muB": 3.0, "highest_filled_and_lowest_empty_level_at_the_sampled_k_points_from_the_vacuum_eV": {"r²SCAN+rVV10": [-4.62, -3.27]}, "atoms_around_the_adatom_A": "Co 0.00 0.00 0.00; N 1.91 -0.45 -1.17; N -0.69 -1.84 -1.17; Al 0.37 -0.69 -2.20; N -0.52 0.98 -2.13; Al 0.46 2.32 -1.23; Al -2.18 0.91 -1.23; Al 2.80 -1.99 -1.39; Al 0.09 -3.44 -1.39; Al 3.07 0.82 -1.94; Al -2.39 -2.10 -1.94; N 2.17 2.47 -2.00; N -3.27 -0.43 -2.00; N -0.34 3.92 -1.21; N -3.07 2.46 -1.21; N 0.64 -1.21 -3.94"}, "other site 3": {"energy_over_the_lowest_site_eV": 0.318, "nearest_neighbours_A": "1 N at 1.91, 1 Al at 2.38", "height_over_the_clean_slab's_outermost_atom_A": 1.87, "most_displaced_atom_of_the_slab": "Al, by 0.22 Å", "adatom's_Bader_charge_e": -0.04, "adatom's_Hirshfeld_moment_muB": 2.74, "cell's_moment_muB": 3.0, "highest_filled_and_lowest_empty_level_at_the_sampled_k_points_from_the_vacuum_eV": {"r²SCAN+rVV10": [-4.33, -2.98]}, "atoms_around_the_adatom_A": "Co 0.00 0.00 0.00; N -0.16 0.44 -1.85; Al 0.73 -1.24 -1.89; Al -1.82 0.20 -2.67; Al 0.95 1.68 -2.66; N -2.88 -1.04 -1.87; N 2.58 1.88 -1.87; N -0.35 -2.50 -2.72; N 2.38 -1.04 -2.72; Al -2.05 -2.58 -2.04; Al 3.40 0.33 -2.05"}}, "in_the_other_searches": {"rev-vdW-DF2": {"lowest site": {"nearest_neighbours_A": "2 N at 1.99, 1 Al at 2.42, 2 Al at 2.46", "size_of_the_adatom's_moment_muB": 1.29}, "saddle of the easiest hop": {"nearest_neighbours_A": "1 N at 1.84, 1 Al at 2.31", "size_of_the_adatom's_moment_muB": 1.16}}, "PBEsol": {"lowest site": {"nearest_neighbours_A": "2 N at 1.95, 1 Al at 2.37, 2 Al at 2.44", "size_of_the_adatom's_moment_muB": 1.23}, "saddle of the easiest hop": {"nearest_neighbours_A": "1 N at 1.78, 1 Al at 2.28", "size_of_the_adatom's_moment_muB": 1.14}}}, "clean_surface": {"band_edges_on_a_Γ_centred_2x2_mesh_from_the_vacuum_eV": {"r²SCAN+rVV10": [-5.83, -2.68], "HSE06+D3(BJ)": [-6.3, -2.43]}, "the_same_at_the_k_points_of_the_adatom's_runs,_which_can_miss_the_edges": {"r²SCAN+rVV10": [-5.83, -2.68], "HSE06+D3(BJ)": [-6.3, -2.43]}}, "free_atom": {"moment_muB": {"r²SCAN+rVV10": 3.0, "rev-vdW-DF2": 3.0, "PBEsol": 3.0, "HSE06+D3(BJ)": 3.0}}, "notes_on_the_results": {"doubts": ["In rev-vdW-DF2 and PBEsol the spin differs between a site and its saddle. The barrier assumes that it changes freely, and a crossing of the two states elsewhere on the path could lie higher.", "The methods give the adatom unlike spins at its lowest site, with 2.7 μB in r²SCAN+rVV10, 1.3 μB in rev-vdW-DF2, 1.2 μB in PBEsol and 2.7 μB in HSE06+D3(BJ)."]}, "run_times": ["r²SCAN+rVV10 relaxation of a clean slab (96 atoms): 56 s on 16 vCPUs (AMD EPYC).", "search for sites and paths on the learned potential PET-OMat-S v1.0.0 (97 atoms): 332 s on 8 vCPUs (AMD EPYC).", "r²SCAN+rVV10 single points that steer the search in the DFT code, 9 runs (97 atoms): 59 to 661 s each on 16 vCPUs (AMD EPYC, AMD EPYC 9755, Intel Xeon, Intel Xeon 6975P-C).", "search for sites and paths on the learned potential PET-OMat-S v1.0.0, corrected to the DFT points so far, 13 runs (97 atoms): 186 to 583 s each on 8 vCPUs (AMD EPYC, Intel Xeon).", "r²SCAN+rVV10 points that settle a minimum, and its search for lower states, in the DFT code, 4 runs (97 atoms): 248 to 911 s each on 16 vCPUs (AMD EPYC, Intel Xeon).", "r²SCAN+rVV10 points that settle a saddle, and its search for lower states, in the DFT code, 3 runs (97 atoms): 923 to 3,646 s each on 16 vCPUs (Intel Xeon).", "r²SCAN+rVV10 single point of a clean slab, with the search for lower states, in the DFT code (96 atoms): 42 s on 16 vCPUs (AMD EPYC).", "r²SCAN+rVV10 states of a free atom in the DFT code (1 atoms): 152 s on 8 vCPUs (AMD EPYC).", "r²SCAN+rVV10 single point of a clean slab, for its band edges, in the DFT code (96 atoms): 10 s on one H200.", "r²SCAN+rVV10 single points for the adatom's vibrations in the DFT code, 3 runs (97 atoms): 232 to 493 s each on 16 vCPUs (AMD EPYC, Intel Xeon).", "rev-vdW-DF2 relaxation of a clean slab, 2 runs (96 atoms): 24 to 69 s each on 16 vCPUs (AMD EPYC).", "rev-vdW-DF2 single point of a clean slab, with the search for lower states, in the DFT code (96 atoms): 47 s on 16 vCPUs (AMD EPYC).", "rev-vdW-DF2 states of a free atom in the DFT code (1 atoms): 67 s on 8 vCPUs (AMD EPYC).", "rev-vdW-DF2 points that settle a saddle, and its search for lower states, in the DFT code, 3 runs (97 atoms): 173 to 1,016 s each on 16 vCPUs (AMD EPYC, Intel Xeon 6975P-C).", "rev-vdW-DF2 points that settle a minimum, and its search for lower states, in the DFT code, 4 runs (97 atoms): 136 to 782 s each on 16 vCPUs (AMD EPYC, AMD EPYC 9755, Intel Xeon Platinum 8488C).", "rev-vdW-DF2 single points that steer the search in the DFT code, 4 runs (97 atoms): 89 to 248 s each on 16 vCPUs (AMD EPYC, AMD EPYC 9755, Intel Xeon, Intel Xeon 6975P-C).", "PBEsol relaxation of a clean slab, 2 runs (96 atoms): 17 to 50 s each on 16 vCPUs (AMD EPYC).", "PBEsol single point of a clean slab, with the search for lower states, in the DFT code (96 atoms): 44 s on 16 vCPUs (AMD EPYC).", "PBEsol states of a free atom in the DFT code (1 atoms): 52 s on 8 vCPUs (AMD EPYC).", "PBEsol points that settle a saddle, and its search for lower states, in the DFT code, 5 runs (97 atoms): 186 to 1,417 s each on 16 vCPUs (AMD EPYC, AMD EPYC 9755, Intel Xeon).", "PBEsol points that settle a minimum, and its search for lower states, in the DFT code, 4 runs (97 atoms): 132 to 380 s each on 16 vCPUs (Intel Xeon, Intel Xeon 6975P-C).", "PBEsol single points that steer the search in the DFT code, 3 runs (97 atoms): 64 to 237 s each on 16 vCPUs (AMD EPYC, Intel Xeon).", "HSE06+D3(BJ) single point of a clean slab, with the search for lower states, in the DFT code (96 atoms): 28 s on one H100.", "HSE06+D3(BJ) states of a free atom in the DFT code (1 atoms): 136 s on 8 vCPUs (AMD EPYC).", "HSE06+D3(BJ) single point of a clean slab, for its band edges, in the DFT code (96 atoms): 8 s on one H100.", "HSE06+D3(BJ) single points, with the search for lower states, in the DFT code (97 atoms): 4,317 s on 32 vCPUs (AMD EPYC 9755)."]}